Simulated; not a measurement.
{"conductor": "TiSi2 (C54)", "space_group": "Fddd", "boundary": "(130) twin boundary", "disorientation_deg": 60, "series": ["The resistance of grain boundaries in TiSi2 (C54): twins by 180° about the boundary's normal", "The resistance of the (130) twin boundary in C54 conductors"], "method": "Landauer transmission at zero bias between two semi-infinite perfect crystals, from plane-wave PAW DFT in our DFT code, in r²SCAN, PBEsol and LAK (the meta-GGA of Lebeda, Aschebrock and Kümmel), all on one structure. The junction's potential comes from a slab of 252 atoms, with about 15 Å or more of each crystal, k-points that span 57 Å or more, Fermi–Dirac occupations at 300 K and no search for lower electronic states. Each crystal's potential comes from a bulk run of its own. The plane waves fade out smoothly around 360 eV in r²SCAN, 330 eV in PBEsol and 570 eV in LAK. The conductance per area, G, is averaged over the electrons' energies at 300 K, with the atoms at rest, and is summed over 417 inequivalent k-points in r²SCAN, which the program refined. With G₁ and G₂ the perfect crystals' ballistic conductances, the specific resistance is 1/G − (1/G₁ + 1/G₂)/2, a formula that takes the arriving electrons' directions to be randomised. 1 fΩ m² is 10⁻¹⁵ Ω m². In r²SCAN, PBEsol and LAK we left out the program's second self-consistent run, at 300 K and on refined k-points.", "structure_found_by": "The clean boundary is flat, ordered and at 0 K. 765 trials on interatomic potentials, ranked by the learned potential PET-MAD, proposed its forms, at the crystal's own composition. r²SCAN relaxed the best in a periodic bicrystal, whose boundaries are about 12 Å apart, and this is the lowest that ended soundly, or the simplest that ties with it. It was then set between two perfect crystals at r²SCAN's lattice, which were held at the offset of that bicrystal's grains, and r²SCAN relaxed the 19 Å between them again, in a slab with about 7 Å or more of each.", "tests": "On 15 ordered grain boundaries in 11 conductors, 25 Å of each crystal in the slab changed the resistance by at most 0.5%. Relaxing a region about 10 Å thicker around each of those boundaries changed its resistance by at most 2%. As a second code, SIESTA with TBtrans repeated 200 of our smaller ordered boundaries in PBEsol, on the same structures and by the same formula. Of those, 95 had a guest, and 183 were drawn at random. It gave no result on 2 more. Our DFT code's whole resistance differed from SIESTA's by a median 1.3%, and by at most 20%.", "lab_check": "We found no usable measurement of the resistance of a boundary or fault in such a compound. On elemental metals' clean boundaries this method missed its lab check, as in earlier studies, since real polycrystals resisted up to several times as much.", "results": {"r²SCAN": {"specific_resistance_fOhm_m2": 2.01, "conductance_per_fOhm_m2": 0.2768, "perfect_crystal's_ballistic_conductance_per_fOhm_m2": 0.624, "percent_of_channels_reflected": 55.7, "program's_estimate_of_the_k_sum's_error_in_the_conductance_percent": 0.7}, "PBEsol": {"specific_resistance_fOhm_m2": 2.02, "conductance_per_fOhm_m2": 0.2762, "perfect_crystal's_ballistic_conductance_per_fOhm_m2": 0.623, "percent_of_channels_reflected": 55.7, "program's_estimate_of_the_k_sum's_error_in_the_conductance_percent": 0.7}, "LAK": {"specific_resistance_fOhm_m2": 1.97, "conductance_per_fOhm_m2": 0.2805, "perfect_crystal's_ballistic_conductance_per_fOhm_m2": 0.629, "percent_of_channels_reflected": 55.4, "program's_estimate_of_the_k_sum's_error_in_the_conductance_percent": 0.7}}, "range_across_methods_as_percent_of_their_mean": 2.1, "resistivity_that_one_such_boundary_across_a_line_every_10_nm_would_add_uOhm_cm": {"r²SCAN": 20.1, "PBEsol": 20.2, "LAK": 19.7}, "copper_calculated_likewise": {"boundary": "Σ5 (210)[001] symmetric tilt boundary", "specific_resistance_fOhm_m2": {"r²SCAN": 0.142, "PBEsol": 0.14, "LAK": 0.146}, "this_boundary's_over_that": {"r²SCAN": 14, "PBEsol": 14, "LAK": 13}}, "the_boundary": {"about": "In r²SCAN, for the clean boundary in the periodic bicrystal. A bond joins unlike atoms within 3.47 Å. An atom is disturbed if its neighbours lie, as a root mean square, over a tenth of the shortest bond from their places in either grain.", "lattice_constants_A": [4.779, 8.228, 8.521], "energy_J_m2": 0.715, "excess_volume_A3_per_A2": -0.06, "repeat's_area_A2": 70.4, "the_boundary's_plane_is": "no mirror or glide plane", "disturbed_atoms_per_nm2": 34.1, "net_bonds_missing_per_nm2": 0.0, "shortest_distances_A": {"bicrystal": {"Si–Si": 2.39, "Si–Ti": 2.46, "Ti–Ti": 3.07}, "bulk": {"Si–Si": 2.52, "Si–Ti": 2.55, "Ti–Ti": 3.19}}}, "its_electrons": {"method": "r²SCAN", "percent_reflected_at_0.15_eV_below_the_Fermi_level_at_it_and_0.15_eV_above": [55, 56, 56], "least_and_most_Bader_charge_e": {"between_the_crystals": {"Si": [-0.79, -0.45], "Ti": [1.18, 1.28]}, "in_the_lower_crystal": {"Si": -0.63, "Ti": 1.25}}}, "structure": {"repeat_in_the_plane_A": [[8.5215, 0.0, 0.0], [0.0, 8.265, 0.0]], "lower_crystal": {"fills_the_heights_below_A": 2.351, "vectors_A": [[0.0, -8.265, 0.0], [8.5215, 0.0, 0.0], [-4.2607, 2.0724, 1.1894]], "atoms_A": [["Ti", 9.094, 3.127, 11.271], ["Ti", 6.963, 3.115, 8.892], ["Si", 4.833, 3.768, 5.354], ["Si", 4.833, 2.437, 7.673], ["Si", 6.963, 4.497, 6.484], ["Si", 6.963, 1.732, 11.301]]}, "atoms_between_A": [["Si", 4.838, 2.413, 2.916], ["Si", 2.701, 6.548, 2.908], ["Ti", 4.835, 5.155, 2.945], ["Ti", 2.703, 1.024, 2.933], ["Si", 2.703, 3.762, 2.97], ["Si", 4.834, 7.893, 2.977], ["Si", 0.568, 4.48, 4.099], ["Si", 6.961, 0.351, 4.099], ["Ti", 0.57, 7.218, 4.141], ["Ti", 6.96, 3.085, 4.152], ["Si", 6.963, 5.825, 4.167], ["Si", 0.571, 1.691, 4.165], ["Si", 4.834, 6.56, 5.29], ["Si", 2.703, 2.426, 5.275], ["Ti", 4.842, 1.039, 5.339], ["Ti", 2.698, 5.17, 5.302], ["Si", 2.711, 7.913, 5.325], ["Si", 4.825, 3.773, 5.35], ["Si", 0.583, 0.357, 6.471], ["Ti", 0.571, 3.1, 6.513], ["Si", 6.947, 4.481, 6.496], ["Si", 0.56, 5.834, 6.525], ["Ti", 6.958, 7.245, 6.518], ["Si", 6.969, 1.704, 6.566], ["Si", 2.685, 6.573, 7.612], ["Ti", 2.703, 1.054, 7.678], ["Si", 2.718, 3.785, 7.659], ["Si", 4.853, 2.438, 7.681], ["Ti", 4.839, 5.186, 7.752], ["Si", 4.81, 7.909, 7.741], ["Si", 0.596, 4.489, 8.834], ["Si", 6.968, 0.334, 8.826], ["Si", 6.999, 5.835, 8.926], ["Ti", 0.595, 7.218, 8.959], ["Si", 0.585, 1.671, 8.966], ["Ti", 6.967, 3.099, 9.009], ["Si", 2.693, 2.517, 9.906], ["Si", 2.752, 7.909, 9.914], ["Ti", 2.718, 5.188, 9.962], ["Si", 4.876, 6.597, 9.993], ["Si", 4.758, 3.754, 10.08], ["Ti", 4.842, 1.055, 10.13], ["Si", 7.202, 4.714, 11.06], ["Si", 7.228, 1.471, 11.063], ["Ti", 7.002, 7.226, 11.271], ["Si", 0.767, 0.301, 11.378], ["Ti", 0.635, 3.091, 11.411], ["Si", 0.887, 5.884, 11.505], ["Si", 3.374, 1.752, 12.171], ["Ti", 3.626, 7.223, 12.264], ["Si", 3.494, 4.433, 12.297], ["Ti", 5.78, 3.094, 12.405], ["Si", 5.554, 5.603, 12.613], ["Si", 5.58, 0.582, 12.616], ["Ti", 7.94, 5.188, 13.546], ["Si", 8.024, 7.887, 13.596], ["Si", 7.906, 2.464, 13.683], ["Ti", 1.543, 1.056, 13.714], ["Si", 1.508, 3.776, 13.761], ["Si", 1.568, 6.65, 13.77], ["Ti", 5.815, 7.232, 14.667], ["Si", 3.675, 5.804, 14.71], ["Ti", 3.666, 3.085, 14.717], ["Si", 5.783, 1.703, 14.749], ["Si", 5.815, 4.466, 14.85], ["Si", 3.665, 0.357, 14.842], ["Si", 7.972, 3.777, 15.934], ["Ti", 7.943, 1.054, 15.924], ["Si", 7.929, 6.571, 15.994], ["Si", 1.542, 7.918, 16.017], ["Ti", 1.557, 5.187, 15.998], ["Si", 1.576, 2.441, 16.063], ["Si", 5.813, 5.837, 17.11], ["Ti", 5.824, 3.113, 17.158], ["Si", 3.7, 1.702, 17.15], ["Si", 5.835, 0.348, 17.179], ["Ti", 3.69, 7.233, 17.163], ["Si", 3.678, 4.49, 17.205], ["Si", 7.957, 7.906, 18.326], ["Si", 1.55, 3.78, 18.35], ["Ti", 7.94, 5.171, 18.337], ["Ti", 1.562, 1.038, 18.374], ["Si", 1.558, 6.558, 18.401], ["Si", 7.948, 2.427, 18.386], ["Si", 3.689, 5.823, 19.51], ["Si", 5.82, 1.693, 19.508], ["Ti", 3.691, 3.086, 19.535], ["Ti", 5.822, 7.218, 19.524], ["Si", 5.822, 4.483, 19.576], ["Si", 3.693, 0.348, 19.577], ["Si", 7.948, 3.761, 20.699], ["Si", 1.558, 7.894, 20.706], ["Ti", 7.947, 1.022, 20.731], ["Ti", 1.557, 5.157, 20.742], ["Si", 1.559, 2.416, 20.768], ["Si", 7.944, 6.546, 20.76]], "upper_crystal": {"fills_the_heights_above_A": 21.325, "vectors_A": [[0.0, 8.265, 0.0], [-8.5215, 0.0, 0.0], [4.2607, -2.0724, 1.1894]], "atoms_A": [["Ti", -0.572, 5.138, 23.109], ["Ti", 1.558, 5.15, 20.73], ["Si", 3.688, 4.497, 17.192], ["Si", 3.688, 5.828, 19.511], ["Si", 1.558, 3.768, 18.322], ["Si", 1.558, 6.532, 23.139]]}}, "run_times": ["r²SCAN relaxation between two leads, in our DFT code (168 atoms): 116 s on 32 vCPUs (AMD EPYC).", "r²SCAN transmission in our DFT code (252 atoms): 172 s on one H100.", "PBEsol transmission in our DFT code (252 atoms): 166 s on one H100.", "LAK transmission in our DFT code (252 atoms): 285 s on one H100."]}